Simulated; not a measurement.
{"formula": "Ca6Rh2Pd", "space_group": "Immm", "property": "relaxed structure and formation energy", "method": {"name": "r²SCAN", "program": "dft", "known_error": "On alloys and other crystals with few anions or none in our tests, it missed measured formation enthalpies by 0.05 eV per atom and volumes by 1.5% on average. Its competing phases and elements may have used any of our builds. Put on one zero, their energies agreed within 0.13 meV per atom in nine of ten, but about one magnetic run in fifty ended in another state."}, "notes": ["A learned potential took the relaxation's first steps, and DFT finished it. No distortion of lower symmetry was looked for, except any that an order of spins or orbitals brings, so the crystal may be unstable against one.", "The hull is built from a list of measured and predicted phases of these elements, in the same method. Most of those were relaxed by a learned potential and then loosely by DFT, which in a few left the potential's cell as it was.", "In our tests the cohesive energies of 22 transition metals missed by 0.4 eV per atom on average, and a compound carries its elements' errors in proportion.", "The states at the Fermi level are averaged over about 0.1 eV.", "A label such as Ca1 counts that element's sites, in the structure's order.", "The formation energy is relative to fcc Ca, fcc Rh and fcc Pd (ferromagnetic in r²SCAN, unlike the real metal; the moments lower that metal by about 10 meV per Pd atom).", "Our list of phases has no other structure of this formula, so none was compared."], "caution": "Some of these results are doubtful; see the notes after them.", "structure": {"cell": {"a": 9.515, "b": 9.589, "c": 10.567}, "sites": [["Ca", "8l", 0, 0.3087, 0.2455], ["Ca", "8m", 0.1773, 0, 0.1592], ["Ca", "8n", 0.2804, 0.3251, 0], ["Rh", "4g", 0, 0.1882, 0], ["Rh", "4i", 0, 0, 0.3758], ["Pd", "2b", 0, 0.5, 0.5], ["Pd", "2d", 0.5, 0, 0.5]], "relaxed_in": "r²SCAN", "before_relaxation": {"source": "a calculated one from the Alexandria database", "space_group": "Immm", "cell": {"a": 9.441, "b": 9.613, "c": 10.695}, "sites": [["Ca", "8l", 0, 0.3075, 0.2426], ["Ca", "8m", 0.1815, 0, 0.1584], ["Ca", "8n", 0.2839, 0.3242, 0], ["Rh", "4g", 0, 0.1833, 0], ["Rh", "4i", 0, 0, 0.3719], ["Pd", "2b", 0, 0.5, 0.5], ["Pd", "2d", 0.5, 0, 0.5]]}}, "values": {"formation_energy_eV_per_atom": -0.368, "energy_above_hull_meV_per_atom": 50, "cohesive_energy_eV_per_atom": 3.42, "band_gap_eV": 0.0, "states_at_fermi_level_per_eV_per_atom": 0.49, "unenhanced_sommerfeld_coefficient_mJ_per_K2_per_mol_of_atoms": 1.15, "density_g_per_cm3": 3.81, "volume_Å3_per_atom": 26.78, "magnetic_order": "ferromagnetic", "kind_of_order_is_decided_in_this_method": true, "net_moment_μB_per_formula_unit": 0.29, "dimensions_of_bonding": 3, "is_polar": false, "nearest_neighbours_Å": {"Rh–Rh": 2.62, "Ca–Rh": 2.84, "Rh–Pd": 2.99, "Ca–Pd": 3.15}, "neighbours": {"Ca1": "2 Rh at 2.84 and 3.26 Å, 2 Pd at 3.18 and 3.26 Å and 9 Ca at 3.53 to 3.72 Å", "Ca2": "3 Rh (1 at 2.84 and 2 at 2.99 Å), 8 Ca at 3.37 to 3.72 Å and 1 Pd at 3.50 Å", "Ca3": "3 Rh (1 at 2.97 and 2 at 2.98 Å), 2 Pd at 3.15 and 3.75 Å and 7 Ca at 3.35 to 3.72 Å", "Rh1": "8 Ca (2 at 2.84, 2 at 2.97 and 4 at 2.99 Å) and 1 Pd at 2.99 Å", "Rh2": "1 Rh at 2.62 Å and 8 Ca (2 at 2.84, 4 at 2.98 and 2 at 3.26 Å)", "Pd1": "12 Ca (4 at 3.26, 4 at 3.50 and 4 at 3.75 Å) [icosahedron]", "Pd2": "2 Rh at 2.99 Å and 8 Ca (4 at 3.15 and 4 at 3.18 Å)"}, "lowest_mixture_of_other_formulas": [{"formula": "Ca5Rh2", "space_group": "C2/c", "share_of_atoms": 0.681, "formation_energy_eV_per_atom": -0.333, "structure_is_from": "Alexandria"}, {"formula": "Ca3Pd2", "space_group": "R-3", "share_of_atoms": 0.278, "formation_energy_eV_per_atom": -0.621, "structure_is_from": "the Materials Project"}, {"formula": "CaRh2", "space_group": "P6_3/mmc", "share_of_atoms": 0.042, "formation_energy_eV_per_atom": -0.448, "structure_is_by_analogy": true}], "energy_above_that_mixture_meV_per_atom": 50}, "notes_on_the_results": {"notes": ["DFT often gives a metal weak moments that the real one lacks, so this one's may not be real."]}, "run_times": {"relaxation_and_ground_state": ["The learned potential PET-MAD, first guess at the structure, which DFT may not use (18 atoms): 15 s on 4 vCPUs (AMD EPYC).", "r²SCAN single point, 2 runs (18 atoms): 16 s (4×4×4 k-mesh, light settings) and 37 s (3×3×3 k-mesh, spin-polarised) on 4 vCPUs (AMD EPYC).", "r²SCAN single point, 9 runs: from 12 s (18 atoms, 4×4×4 k-mesh, spin-polarised, light settings) to 2.4 min (36 atoms, 32 k-points, spin-polarised, light settings) on 16 vCPUs, summing to 6.2 min.", "r²SCAN relaxation (18 atoms, 96 k-points, spin-polarised, 5 steps): 2.4 min on 16 vCPUs (Intel Xeon).", "r²SCAN single point with band energies (18 atoms, 192 k-points, bands at 107 k-points, spin-polarised): 2.8 min on 16 vCPUs (Intel Xeon).", "Together these used 3.1 vCPU-hours."]}}